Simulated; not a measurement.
{"material": "amorphous SiO₂/largely crystalline HfO₂ with an oxide layer of 75% In and 25% Sr", "family": "dipole layers between amorphous silica and largely crystalline hafnia", "design": {"dopant": "In", "codopant": "Sr", "share": 25}, "added_cations_1e14_per_cm2": {"In": 5.44, "Sr": 1.81}, "method": "Learned potentials made this structure. NEP89 quenched the two films, and PET-MAD relaxed them, and then, with every mass set to 25 u, melted the middle of the stack at 5000 K, held it at 3200 K for 4.5 ps, cooled it to 1400 K in 9 ps and then to 100 K, and relaxed it. r²SCAN at 500 eV (PAW, Γ point, dipole correction) then relaxed it for up to 12 steps, towards 0.12 eV/Å. Atoms tagged 0 stayed where the potentials put them, and those tagged 2 moved as one body. The undoped stacks' and crystalline oxides' values were calculated beforehand in the DFT code, with the same PAW files. A threshold shift is the vacuum step of a blank, which is the same stack with a layer of HfO₂, less this stack's.", "check_against_measurements": "This method missed its check: for six elements, differences between mean shifts were 0.32 V off, where 0.25 was allowed and predicting no change gives 0.44. That supports a large change's direction, and not its size. The other quantities are unchecked. No measured shift was compared for In. Measured with Sr alone, in other stacks: the most negative of five caps of unknown dose (Kirsch et al., Applied Physics Letters, 2008), whose shifts were 0.25 to 0.6 V in size (Sivasubramani et al., VLSI Symposium 2007).", "limits": "There is no silicon channel, gate metal or fixed charge, and the layer was put at the interface by hand. The potentials have no explicit long-range electrostatics. PET-MAD's energies favour large dipoles more than r²SCAN's do, so it probably exaggerates differences between layers. The slab's free faces can set its gap. The melt's height is fixed by an assumed volume for each oxide, which the added thickness mostly repeats.", "note": "This is one small glass. Its step scatters from glass to glass by 0.6 to 1.2 V, depending on the layer, so only the mean of many is a prediction. A state's shares are as the DFT code divides it among the atoms, and another division would give other shares.", "zero_of_the_shifts": "The blank only adds HfO₂ to HfO₂, which should shift nothing, yet its vacuum step lies 0.26 ± 0.05 V from that of the stack with no layer, for an unknown cause. So the zero of these shifts is unsure by about that much, and those from the blank were mostly more negative than the measured ones.", "threshold_shift_of_all_cells_V": {"mean": -0.549, "standard_error": 0.076, "cells": 127, "mean_from_the_stack_with_no_layer": -0.278}, "r2SCAN": {"vacuum_step_hafnia_less_silica_eV": -1.219, "slab_gap_eV": 3.426, "highest_filled_state_shares": {"O": 0.96, "Si": 0.02, "Hf": 0.01, "In": 0.02, "Sr": 0.0}, "lowest_empty_state_shares": {"O": 0.55, "Si": 0.04, "Hf": 0.05, "In": 0.36, "Sr": 0.01}, "threshold_shift_V": -0.477, "largest_force_left_eV_per_angstrom": 0.092, "dopants": {"In": {"effective_coordination_number": 4.75, "oxygen_bond_angstrom": 2.127, "share_of_its_oxygens_on_Si": 0.46, "share_of_its_oxygens_on_Hf": 0.67}, "Sr": {"effective_coordination_number": 5.02, "oxygen_bond_angstrom": 2.553, "share_of_its_oxygens_on_Si": 0.78, "share_of_its_oxygens_on_Hf": 0.44}}, "Si_O_Si_bridges": 40, "oxygens_on_one_Si": 16, "O_O_bonds": 0}, "structure_from_the_learned_potentials": {"cell_angstrom": [10.5, 10.5, 29.0], "elements": "O O O O O Si Si O O O O O O O Si O O Si O O O Si Si Si Si O O Si O O O Si O Si O O O O O O O Si O O O Si O Si O O Si Si O O Si O Si O O Si Si O O O Si O Si O O Si O Si O O O O Hf Hf O Hf Hf O O O O O O O O Hf O O Hf Hf O Hf O Hf Hf O O O Hf O Hf Hf O Hf O Hf O O O O Hf O Hf Hf O Hf O Hf O Hf O O O O O O O O O O O O O O O Hf Hf Hf O O O O In O O In O In In In O In O O Sr O O Sr O", "tags": "0001000011000001111000010111010011111001001001101011111011010011100111102112122122111112222121222111112112221121221212221112111222121122212121121111111111111111111", "positions_angstrom": [[8.595, 2.858, 5.224], [7.49, 2.323, 7.534], [4.572, 2.184, 7.818], [5.586, 7.382, 12.389], [8.938, 7.068, 8.475], [7.246, 3.088, 6.125], [4.482, 1.883, 6.229], [7.182, 4.684, 6.408], [7.834, 3.523, 12.172], [4.636, 0.265, 9.543], [0.291, 10.341, 7.888], [3.583, 8.041, 5.772], [9.866, 8.601, 6.182], [5.073, 6.066, 6.336], [10.054, 2.414, 5.826], [10.14, 4.742, 11.687], [1.915, 5.796, 12.442], [4.384, 1.826, 9.358], [3.721, 3.707, 12.369], [5.875, 2.416, 5.545], [7.478, 7.368, 6.374], [3.532, 6.531, 6.376], [8.811, 2.454, 8.456], [5.718, 8.428, 11.094], [6.568, 6.095, 6.911], [8.789, 3.617, 9.59], [2.317, 9.828, 10.391], [3.193, 3.723, 13.938], [2.935, 6.519, 7.897], [3.494, 4.9, 9.918], [10.207, 0.818, 5.488], [3.209, 9.513, 6.36], [5.239, 2.828, 10.368], [8.485, 7.752, 16.285], [2.953, 2.352, 10.012], [1.667, 3.419, 14.242], [8.987, 1.136, 9.356], [2.65, 5.409, 5.562], [6.499, 6.269, 8.532], [6.885, 1.612, 13.906], [4.184, 0.282, 5.984], [2.167, 3.931, 6.103], [1.121, 5.795, 9.77], [8.343, 9.506, 8.001], [10.048, 2.59, 7.436], [7.677, 6.79, 9.515], [3.744, 5.123, 14.615], [9.527, 10.202, 8.898], [7.984, 5.757, 10.697], [0.786, 3.398, 5.4], [3.786, 3.564, 10.776], [2.272, 9.886, 12.032], [9.796, 9.369, 10.232], [4.458, 8.282, 10.084], [0.733, 5.952, 11.368], [2.064, 4.099, 7.738], [3.597, 9.513, 9.478], [2.943, 0.744, 12.628], [1.741, 9.798, 5.764], [8.674, 4.337, 11.048], [8.673, 8.107, 7.206], [3.147, 9.31, 7.962], [10.491, 7.366, 11.657], [5.129, 9.762, 14.353], [9.967, 8.899, 11.774], [3.262, 2.797, 5.699], [2.335, 5.307, 8.808], [7.08, 8.091, 10.272], [9.15, 3.037, 14.407], [7.666, 3.105, 13.784], [0.644, 9.918, 12.392], [0.245, 10.005, 6.298], [4.029, 2.715, 23.709], [5.117, 2.803, 20.025], [7.053, 4.478, 18.477], [1.587, 2.714, 23.77], [9.394, 1.078, 19.602], [2.736, 4.464, 23.344], [9.237, 7.964, 21.756], [3.595, 6.292, 16.682], [0.148, 6.213, 22.246], [9.277, 9.719, 23.706], [5.232, 6.199, 20.13], [1.718, 5.515, 16.712], [2.945, 8.606, 12.636], [2.994, 6.281, 18.906], [8.208, 2.71, 20.063], [9.277, 2.718, 23.708], [6.835, 2.716, 23.763], [2.735, 0.964, 23.343], [6.516, 0.966, 21.945], [8.038, 6.57, 19.809], [7.982, 4.466, 23.337], [4.246, 4.554, 19.53], [1.587, 9.712, 23.768], [0.15, 2.716, 22.24], [9.239, 0.972, 21.752], [6.679, 4.854, 16.525], [4.472, 2.297, 16.531], [5.33, 9.05, 19.719], [6.498, 2.638, 16.73], [6.793, 4.226, 14.604], [2.736, 7.963, 23.346], [9.482, 0.263, 15.901], [1.22, 5.153, 18.603], [5.398, 6.216, 22.236], [6.512, 4.466, 21.946], [7.983, 7.965, 23.338], [1.987, 10.124, 15.749], [2.012, 1.416, 19.338], [3.989, 0.966, 21.758], [8.303, 8.216, 17.885], [6.836, 6.216, 23.761], [4.029, 9.718, 23.715], [9.629, 7.896, 19.528], [3.987, 7.97, 21.759], [0.371, 9.63, 16.791], [7.986, 0.966, 23.335], [1.264, 0.965, 21.954], [0.151, 9.714, 22.239], [0.1, 6.137, 20.087], [8.694, 4.657, 19.673], [9.923, 4.438, 18.154], [5.398, 2.716, 22.237], [3.058, 1.689, 17.709], [5.669, 6.536, 17.082], [0.329, 2.43, 20.138], [1.262, 4.466, 21.958], [1.589, 6.213, 23.776], [4.032, 6.216, 23.712], [9.98, 9.738, 20.201], [6.837, 9.717, 23.764], [0.466, 0.716, 18.244], [3.7, 8.31, 17.554], [9.234, 4.472, 21.753], [3.985, 4.47, 21.756], [9.277, 6.215, 23.717], [4.477, 4.284, 17.352], [1.264, 7.96, 21.957], [3.861, 9.462, 15.882], [5.398, 9.717, 22.24], [3.486, 8.364, 19.601], [5.228, 0.41, 16.638], [6.514, 7.967, 21.947], [8.728, 9.019, 12.76], [7.872, 0.685, 18.282], [6.65, 2.274, 18.813], [0.605, 8.192, 18.25], [4.078, 2.448, 14.588], [4.988, 0.901, 13.08], [7.386, 8.748, 15.554], [3.618, 6.798, 13.178], [6.859, 8.817, 13.538], [6.424, 7.47, 18.874], [2.545, 10.038, 19.773], [7.414, 0.508, 16.152], [9.995, 8.023, 15.803], [2.404, 3.709, 19.328], [0.002, 5.098, 14.865], [3.616, 7.585, 15.159], [5.956, 9.881, 11.812], [0.396, 1.356, 14.091], [8.205, 6.154, 16.095]]}, "structure_after_r2SCAN": {"cell_angstrom": [10.5, 10.5, 29.0], "elements": "O O O O O Si Si O O O O O O O Si O O Si O O O Si Si Si Si O O Si O O O Si O Si O O O O O O O Si O O O Si O Si O O Si Si O O Si O Si O O Si Si O O O Si O Si O O Si O Si O O O O Hf Hf O Hf Hf O O O O O O O O Hf O O Hf Hf O Hf O Hf Hf O O O Hf O Hf Hf O Hf O Hf O O O O Hf O Hf Hf O Hf O Hf O Hf O O O O O O O O O O O O O O O Hf Hf Hf O O O O In O O In O In In In O In O O Sr O O Sr O", "tags": "0001000011000001111000010111010011111001001001101011111011010011100111102112122122111112222121222111112112221121221212221112111222121122212121121111111111111111111", "positions_angstrom": [[8.595, 2.858, 5.224], [7.49, 2.323, 7.534], [4.572, 2.184, 7.818], [5.677, 7.307, 12.27], [8.938, 7.068, 8.475], [7.246, 3.088, 6.125], [4.482, 1.883, 6.229], [7.182, 4.684, 6.408], [7.916, 3.454, 12.083], [4.676, 0.234, 9.525], [0.291, 10.341, 7.888], [3.583, 8.041, 5.772], [9.866, 8.601, 6.182], [5.073, 6.066, 6.336], [10.054, 2.414, 5.826], [10.189, 4.724, 11.652], [1.932, 5.782, 12.472], [4.411, 1.787, 9.343], [3.816, 3.747, 12.29], [5.875, 2.416, 5.545], [7.478, 7.368, 6.374], [3.532, 6.531, 6.376], [8.811, 2.454, 8.456], [5.775, 8.383, 11.005], [6.568, 6.095, 6.911], [8.831, 3.651, 9.537], [2.374, 9.759, 10.377], [3.424, 3.626, 13.877], [2.935, 6.519, 7.897], [3.522, 4.891, 9.879], [10.207, 0.818, 5.488], [3.209, 9.513, 6.36], [5.288, 2.803, 10.315], [8.868, 7.538, 16.039], [2.99, 2.332, 10.003], [1.913, 3.307, 14.213], [8.979, 1.136, 9.36], [2.65, 5.409, 5.562], [6.499, 6.269, 8.532], [7.051, 1.502, 13.741], [4.184, 0.282, 5.984], [2.167, 3.931, 6.103], [1.145, 5.799, 9.776], [8.343, 9.506, 8.001], [10.048, 2.59, 7.436], [7.7, 6.76, 9.501], [3.989, 5.03, 14.511], [9.527, 10.202, 8.898], [8.008, 5.741, 10.695], [0.786, 3.398, 5.4], [3.847, 3.554, 10.715], [2.387, 9.814, 12.012], [9.881, 9.377, 10.21], [4.517, 8.228, 10.0], [0.769, 5.944, 11.373], [2.064, 4.099, 7.738], [3.645, 9.476, 9.456], [3.086, 0.674, 12.559], [1.741, 9.798, 5.764], [8.73, 4.328, 11.008], [8.673, 8.107, 7.206], [3.147, 9.31, 7.962], [10.526, 7.351, 11.63], [5.345, 9.679, 14.218], [10.064, 8.898, 11.742], [3.262, 2.797, 5.699], [2.335, 5.307, 8.808], [7.156, 8.089, 10.218], [9.293, 2.987, 14.305], [7.809, 2.986, 13.674], [0.768, 9.86, 12.376], [0.245, 10.005, 6.298], [4.643, 2.443, 23.447], [5.65, 2.501, 19.799], [7.446, 4.201, 18.389], [2.202, 2.442, 23.507], [9.975, 0.799, 19.357], [3.351, 4.192, 23.082], [9.851, 7.691, 21.493], [4.051, 6.096, 16.502], [0.762, 5.941, 21.983], [9.892, 9.447, 23.443], [5.811, 5.966, 19.892], [2.186, 5.31, 16.592], [3.061, 8.523, 12.586], [3.512, 5.986, 18.762], [8.782, 2.426, 19.809], [9.891, 2.446, 23.446], [7.45, 2.444, 23.5], [3.35, 0.691, 23.081], [7.131, 0.694, 21.682], [8.607, 6.329, 19.526], [8.597, 4.193, 23.074], [4.875, 4.297, 19.276], [2.201, 9.44, 23.506], [0.764, 2.443, 21.977], [9.854, 0.7, 21.489], [7.136, 4.616, 16.41], [5.036, 2.105, 16.259], [5.867, 8.85, 19.543], [7.069, 2.38, 16.581], [6.879, 4.06, 14.504], [3.35, 7.69, 23.083], [9.853, 0.06, 15.651], [1.772, 4.799, 18.44], [6.012, 5.944, 21.973], [7.127, 4.194, 21.683], [8.598, 7.693, 23.075], [2.361, 9.88, 15.531], [2.574, 1.156, 18.99], [4.603, 0.694, 21.495], [8.82, 8.019, 17.637], [7.451, 5.944, 23.499], [4.644, 9.446, 23.453], [10.204, 7.634, 19.254], [4.602, 7.698, 21.496], [0.749, 9.388, 16.496], [8.6, 0.694, 23.073], [1.879, 0.693, 21.691], [0.766, 9.441, 21.976], [0.699, 5.903, 19.836], [9.182, 4.389, 19.451], [10.416, 4.197, 17.944], [6.013, 2.443, 21.974], [3.585, 1.354, 17.312], [6.123, 6.291, 16.947], [0.928, 2.166, 19.862], [1.877, 4.194, 21.696], [2.203, 5.941, 23.514], [4.646, 5.944, 23.45], [10.596, 9.463, 19.936], [7.451, 9.444, 23.501], [0.983, 0.462, 17.944], [4.206, 8.07, 17.417], [9.848, 4.199, 21.49], [4.599, 4.198, 21.493], [9.892, 5.943, 23.454], [4.994, 4.027, 17.092], [1.879, 7.688, 21.694], [4.235, 9.329, 15.825], [6.012, 9.444, 21.977], [4.027, 8.11, 19.43], [5.762, 0.185, 16.512], [7.128, 7.695, 21.684], [8.819, 9.076, 12.701], [8.406, 0.328, 18.127], [7.179, 1.911, 18.64], [1.084, 7.952, 17.903], [4.364, 2.349, 14.404], [5.159, 0.809, 12.923], [7.694, 8.487, 15.385], [3.737, 6.708, 13.09], [6.985, 8.673, 13.419], [6.968, 7.285, 18.677], [3.09, 9.794, 19.518], [7.848, 0.247, 16.013], [10.352, 7.79, 15.468], [3.049, 3.36, 19.034], [0.349, 5.056, 14.807], [4.031, 7.469, 15.04], [6.041, 9.826, 11.69], [0.573, 1.347, 13.938], [8.619, 5.927, 15.923]]}, "run_times": ["melt and quench of 2 cells with the learned potential PET-MAD, 64 runs (163 atoms): 2,027 to 4,912 s each on 4 vCPUs (AMD EPYC, Intel Xeon).", "r²SCAN relaxation, 127 runs (163 atoms): 136 to 1,043 s each on 16 vCPUs (AMD EPYC, Intel Xeon).", "HSE06 single point, 4 runs (163 atoms): 420 to 833 s each on 16 vCPUs (AMD EPYC, Intel Xeon)."]}